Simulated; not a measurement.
{"material": "Au on AlP(001)", "family": "semiconductors under one contact", "design": {"semiconductor": "AlP", "face": "(001)", "contact": "Au"}, "name": "Au on AlP(001)", "semiconductor": "AlP", "semiconductor_face": "(001)", "contact": "Au", "contact_structure": "fcc", "contact_space_group": "Fm-3m", "spin": "none, so any magnetic order is left out", "terminating_element": null, "segregated_element": null, "method": "Periodic cells of alternating semiconductor and contact, each with two interfaces and its own orientation of the contact, which takes the strain. The learned potential PET-MAD chose each cell's endings and arrangement. Our DFT code then relaxed all but the semiconductor's middle in r²SCAN (PAW, 480 eV). A barrier joins r²SCAN's Fermi level to the bulk's HSE06 band edges through the electrostatic potential in that middle, with spin–orbit coupling in the valence edge. It and the interface energy are means of the cell's two interfaces. The interface energy is against the bulk semiconductor and the strained contact, whose strain energy is the learned potential's, at the chemical potentials given, which are in the middle of any range that is left free, and against the pure element for any added atoms. That with no reservoir has each cell at the potentials that favour it least, of those that the two crystals allow. A relaxation has settled once its forces are under 0.12 eV/Å and the next step promises under 0.03 eV, or once they are under 0.35 eV/Å and two steps have gained under 0.03 eV.", "check_against_measurements": {"summary": "The calculated electron barriers were compared with 84 published values, for cleanly laid metals and a few silicides on 16 semiconductors, and their difference between two semiconductors under one contact was 0.42 eV off (root mean square), or 0.38 eV without two partly finished cases. Diamond, SiC, GaN and ZnO were then set aside, as their barriers had been 0.6 to 1.2 eV off in separate checks of changing the contact, and on the other eleven it was 0.30 eV off, against 0.58 eV for predicting none, with barriers that were 0.16 eV too low on average, and nearly 0.4 eV on ZnS, ZnTe and CdTe. The difference between two contacts on one III–V crystal was worse than predicting none, and so was that between two nitrides or other such compounds on Si or Ge. On Ge, counting a later comparison, six of the seven contacts that were calculated under 0.35 eV measure 0.49 to 0.60. The ordered alloys, InAs, GaSb, AlSb, AlP, BP, BAs, BeTe, CdSe, the polar faces of CdS, compound contacts on any of these but Si and Ge, hole barriers, interface energies and the effect of changing the face are unchecked.", "properties": {"electron barrier": {"bar": "missed, with an error in a change of 0.42 eV, against a bar of 0.40 and 1.50 for predicting no change, once two partly finished cases are counted", "least_change_taken_as_resolved": "0.45 eV"}}, "failed": {"a barrier's change between two contacts on one III–V crystal": "an error in a change of 0.22 eV, against a bar of 0.40 and 0.17 for predicting no change", "a barrier's change between two nitrides or other such compounds on Si or Ge": "an error in a change of 0.36 eV, against a bar of 0.40 and 0.26 for predicting no change"}}, "notes": ["every interface is clean and at 0 K; the search lets the outer 3 to 4 Å of each crystal mix, which for a reactive metal can take up most or all of the contact, as that may be only 11 Å thick", "the search is short and can miss the lowest arrangement, and the barriers have no image lowering or band bending", "the k-mesh is shifted to leave out the zone's centre, so states at a band's very edge aren't sampled; a negative barrier means that the Fermi level lies in the band, and its size is rough", "VASP supplied the band edges' small steps from the k-mesh to the true extrema, and the spin–orbit shift"], "caution": "Some of these results are doubtful; see the notes after them.", "electron_barrier_eV": 0.98, "hole_barrier_eV": 1.27, "hse06_band_gap_eV": 2.26, "interface_energy_J_per_m2": 0.51, "interface_energy_with_no_reservoir_J_per_m2": 0.98, "values_are": "means over the cells", "cells_without_a_result": 0, "barrier_standard_error_eV": 0.07, "barrier_standard_error_is": "from the 0.14 eV by which such a contact's cells usually scatter", "chemical_potentials_against_the_elements_eV": {"Al": -0.75, "P": -0.75, "Au": 0.0}, "cells": [{"contact_face": "(111)", "contact_strains_percent": [4.3, -2.6], "area_angstrom2": 89.8, "formula": "Al54Au72P48", "electron_barrier_eV": 0.97, "hole_barrier_eV": 1.29, "interface_energy_J_per_m2": 0.5, "rough_electron_barriers_at_the_semiconductors_upper_and_lower_faces_from_the_field_in_its_middle_eV": [1.03, 0.91], "k_mesh": [4, 4, 1], "largest_force_eV_per_angstrom": 0.046, "relaxation_settled": true, "thickest_mixed_layer_angstrom": 0.0, "contact_atoms": 72, "contact_atoms_over_3.6_angstrom_from_the_semiconductors": 48, "structure_from_the_learned_potential": {"lattice_angstrom": [[3.869, 7.738, 0.0], [-7.738, 7.738, 0.0], [4.625, 0.408, 38.079]], "species": ["Au", "Au", "Au", "Au", "Au", "Au", "Au", "Au", "Au", "Au", "Au", "Au", "Au", "Au", "Au", "Au", "Au", "Au", "Au", "Au", "Au", "Au", "Au", "Au", "Al", "Al", "Al", "Al", "Al", "Al", "P", "P", "P", "P", "P", "P", "Al", "Al", "Al", "Al", "Al", "Al", "P", "P", "P", "P", "P", "P", "Al", "Al", "Al", "Al", "Al", "Al", "P", "P", "P", "P", "P", "P", "Al", "Al", "Al", "Al", "Al", "Al", "P", "P", "P", "P", "P", "P", "Al", "Al", "Al", "Al", "Al", "Al", "P", "P", "P", "P", "P", "P", "Al", "Al", "Al", "Al", "Al", "Al", "P", "P", "P", "P", "P", "P", "Al", "Al", "Al", "Al", "Al", "Al", "P", "P", "P", "P", "P", "P", "Al", "Al", "Al", "Al", "Al", "Al", "P", "P", "P", "P", "P", "P", "Al", "Al", "Al", "Al", "Al", "Al", "Au", "Au", "Au", "Au", "Au", "Au", "Au", "Au", "Au", "Au", "Au", "Au", "Au", "Au", "Au", "Au", "Au", "Au", "Au", "Au", "Au", "Au", "Au", "Au", "Au", "Au", "Au", "Au", "Au", "Au", "Au", "Au", "Au", "Au", "Au", "Au", "Au", "Au", "Au", "Au", "Au", "Au", "Au", "Au", "Au", "Au", "Au", "Au"], "cartesian_positions_angstrom": [[2.308, 4.916, -16.205], [-2.272, 7.351, -16.204], [1.07, 2.311, -16.142], [-5.152, 7.385, -16.143], [-2.516, 12.536, -16.151], [-3.837, 9.96, -16.145], [-1.009, 9.953, -16.134], [0.708, 7.448, -16.083], [-0.625, 4.865, -16.092], [-3.505, 4.702, -16.115], [-1.89, 2.269, -16.027], [3.606, 7.49, -15.922], [-3.753, 6.197, -13.798], [-3.96, 13.194, -13.778], [-0.9, 6.784, -13.723], [0.974, 4.716, -13.671], [-2.676, 8.882, -13.628], [-0.161, 1.981, -13.637], [0.173, 9.567, -13.627], [-4.99, 10.417, -13.564], [-1.718, 11.612, -13.492], [-1.977, 4.077, -13.467], [-6.004, 7.72, -13.432], [1.972, 7.497, -13.382], [-3.614, 11.586, -11.754], [-4.081, 7.782, -11.753], [-3.815, 3.89, -11.726], [3.826, 7.719, -11.673], [-0.222, 3.866, -11.647], [0.173, 7.724, -11.636], [-3.862, 9.681, -10.3], [-3.871, 5.836, -10.31], [-3.856, 13.504, -10.289], [0.012, 9.686, -10.274], [-0.02, 1.93, -10.258], [-0.009, 5.795, -10.242], [-5.798, 9.695, -8.904], [-1.932, 9.662, -8.901], [-5.793, 5.805, -8.907], [1.952, 5.774, -8.892], [-1.962, 5.83, -8.889], [-1.942, 1.935, -8.867], [-5.8, 7.746, -7.547], [-1.932, 11.606, -7.541], [1.939, 7.723, -7.533], [-1.944, 3.883, -7.529], [-1.936, 7.748, -7.517], [-5.802, 11.601, -7.514], [0.007, 0.0, -6.159], [-0.008, 3.871, -6.153], [0.006, 7.736, -6.153], [-0.005, 11.608, -6.154], [-3.876, 7.741, -6.154], [-3.86, 11.607, -6.153], [0.0, 1.935, -4.788], [0.0, 5.804, -4.788], [0.0, 9.673, -4.788], [-3.869, 5.804, -4.788], [-3.869, 9.673, -4.788], [-3.869, 13.542, -4.788], [-5.804, 5.804, -3.42], [-5.804, 9.673, -3.42], [1.935, 5.804, -3.42], [1.935, 9.673, -3.42], [-1.935, 5.804, -3.42], [-1.935, 9.673, -3.42], [-5.804, 7.738, -2.052], [1.935, 3.869, -2.052], [1.935, 7.738, -2.052], [-1.935, 3.869, -2.052], [-1.935, 7.738, -2.052], [-1.935, 11.608, -2.052], [0.0, 11.608, -0.684], [-3.869, 7.738, -0.684], [-3.869, 11.608, -0.684], [0.0, 0.0, -0.684], [0.0, 3.869, -0.684], [0.0, 7.738, -0.684], [-3.869, 5.804, 0.684], [-3.869, 9.673, 0.684], [-3.869, 13.542, 0.684], [0.0, 1.935, 0.684], [0.0, 5.804, 0.684], [0.0, 9.673, 0.684], [1.935, 9.673, 2.052], [-1.935, 5.804, 2.052], [-1.935, 9.673, 2.052], [-1.935, 13.542, 2.052], [-5.804, 9.673, 2.052], [1.935, 5.804, 2.052], [-1.935, 3.869, 3.42], [-1.935, 7.738, 3.42], [-1.935, 11.608, 3.42], [-5.804, 7.738, 3.42], [1.935, 3.869, 3.42], [1.935, 7.738, 3.42], [0.0, 0.0, 4.788], [0.0, 3.869, 4.788], [0.0, 7.738, 4.788], [-3.869, 3.869, 4.788], [-3.869, 7.738, 4.788], [-3.869, 11.608, 4.788], [0.001, 1.936, 6.164], [-0.0, 5.799, 6.161], [-0.001, 9.678, 6.159], [-3.87, 5.8, 6.163], [-3.872, 9.676, 6.161], [-3.87, 13.54, 6.166], [-1.935, 9.691, 7.523], [-1.937, 1.947, 7.527], [-1.934, 5.789, 7.527], [-5.803, 9.68, 7.534], [1.931, 5.795, 7.532], [-1.933, 13.534, 7.534], [-1.93, 7.742, 8.877], [1.914, 7.742, 8.89], [-5.787, 7.737, 8.902], [1.932, 3.867, 8.933], [-1.94, 11.607, 8.931], [-1.93, 3.867, 8.93], [3.856, 7.74, 10.302], [-3.828, 7.747, 10.339], [-0.029, 7.758, 10.34], [0.0, 11.607, 10.371], [-3.881, 11.594, 10.384], [0.006, 3.872, 10.387], [-3.916, 13.568, 12.027], [0.032, 1.889, 12.045], [-3.807, 5.789, 12.063], [-0.006, 5.81, 12.081], [-0.029, 9.715, 12.085], [-3.865, 9.685, 12.09], [-5.766, 7.699, 12.136], [1.891, 7.762, 12.184], [-1.922, 7.756, 12.301], [-1.959, 11.68, 12.361], [-1.882, 3.831, 12.38], [1.916, 3.867, 12.458], [-0.304, 7.877, 14.673], [-3.347, 7.798, 14.733], [-0.01, 2.801, 14.751], [-1.668, 5.359, 14.756], [-4.596, 5.215, 14.773], [1.268, 5.382, 14.774], [-3.584, 12.96, 14.78], [-1.966, 10.315, 14.796], [0.922, 10.461, 14.785], [-4.831, 10.374, 14.812], [2.602, 7.943, 14.835], [-6.204, 7.842, 14.843], [1.096, 6.999, 17.156], [-5.026, 12.127, 17.176], [-3.411, 9.529, 17.204], [-1.793, 6.991, 17.148], [-0.181, 4.423, 17.164], [-6.316, 9.562, 17.201], [-4.695, 6.965, 17.191], [-3.086, 4.418, 17.177], [-1.461, 1.855, 17.182], [-3.734, 14.707, 17.196], [-2.127, 12.115, 17.19], [-0.498, 9.555, 17.166], [-0.329, 6.094, 19.541], [1.283, 3.494, 19.572], [-4.833, 8.682, 19.625], [-3.221, 6.142, 19.559], [-1.624, 3.521, 19.54], [-0.008, 0.927, 19.569], [-6.152, 6.115, 19.555], [-0.653, 11.277, 19.55], [0.945, 8.674, 19.522], [2.56, 6.071, 19.537], [-3.569, 11.262, 19.594], [-1.955, 8.689, 19.577]]}, "structure_relaxed_in_r2scan": {"lattice_angstrom": [[3.869, 7.738, 0.0], [-7.738, 7.738, 0.0], [4.629, 0.388, 37.945]], "species": ["Au", "Au", "Au", "Au", "Au", "Au", "Au", "Au", "Au", "Au", "Au", "Au", "Au", "Au", "Au", "Au", "Au", "Au", "Au", "Au", "Au", "Au", "Au", "Au", "Al", "Al", "Al", "Al", "Al", "Al", "P", "P", "P", "P", "P", "P", "Al", "Al", "Al", "Al", "Al", "Al", "P", "P", "P", "P", "P", "P", "Al", "Al", "Al", "Al", "Al", "Al", "P", "P", "P", "P", "P", "P", "Al", "Al", "Al", "Al", "Al", "Al", "P", "P", "P", "P", "P", "P", "Al", "Al", "Al", "Al", "Al", "Al", "P", "P", "P", "P", "P", "P", "Al", "Al", "Al", "Al", "Al", "Al", "P", "P", "P", "P", "P", "P", "Al", "Al", "Al", "Al", "Al", "Al", "P", "P", "P", "P", "P", "P", "Al", "Al", "Al", "Al", "Al", "Al", "P", "P", "P", "P", "P", "P", "Al", "Al", "Al", "Al", "Al", "Al", "Au", "Au", "Au", "Au", "Au", "Au", "Au", "Au", "Au", "Au", "Au", "Au", "Au", "Au", "Au", "Au", "Au", "Au", "Au", "Au", "Au", "Au", "Au", "Au", "Au", "Au", "Au", "Au", "Au", "Au", "Au", "Au", "Au", "Au", "Au", "Au", "Au", "Au", "Au", "Au", "Au", "Au", "Au", "Au", "Au", "Au", "Au", "Au"], "cartesian_positions_angstrom": [[2.331, 4.94, -16.176], [-2.298, 7.335, -16.181], [1.09, 2.326, -16.125], [-5.17, 7.418, -16.119], [-2.473, 12.572, -16.129], [-3.82, 9.988, -16.118], [-1.023, 9.94, -16.119], [0.718, 7.434, -16.048], [-0.62, 4.866, -16.06], [-3.486, 4.678, -16.115], [-1.898, 2.261, -15.99], [3.613, 7.516, -15.863], [-3.813, 6.164, -13.813], [-3.924, 13.214, -13.769], [-0.911, 6.764, -13.727], [0.995, 4.709, -13.665], [-2.682, 8.846, -13.635], [-0.185, 2.002, -13.649], [0.189, 9.543, -13.644], [-4.976, 10.424, -13.569], [-1.72, 11.575, -13.475], [-1.991, 4.096, -13.446], [-6.013, 7.745, -13.396], [1.978, 7.477, -13.361], [-3.609, 11.597, -11.754], [-4.087, 7.77, -11.752], [-3.817, 3.885, -11.72], [3.814, 7.718, -11.659], [-0.223, 3.854, -11.651], [0.168, 7.74, -11.641], [-3.862, 9.682, -10.317], [-3.878, 5.833, -10.313], [-3.852, 13.503, -10.286], [0.01, 9.689, -10.27], [-0.026, 1.93, -10.254], [-0.013, 5.796, -10.262], [-5.796, 9.694, -8.917], [-1.938, 9.661, -8.91], [-5.793, 5.804, -8.906], [1.945, 5.774, -8.908], [-1.96, 5.826, -8.904], [-1.946, 1.934, -8.867], [-5.8, 7.749, -7.548], [-1.934, 11.602, -7.541], [1.938, 7.718, -7.534], [-1.945, 3.885, -7.529], [-1.937, 7.744, -7.524], [-5.804, 11.602, -7.522], [0.006, 0.0, -6.166], [-0.007, 3.871, -6.16], [0.004, 7.736, -6.161], [-0.007, 11.607, -6.16], [-3.876, 7.741, -6.161], [-3.863, 11.607, -6.161], [0.0, 1.935, -4.788], [0.0, 5.804, -4.788], [0.0, 9.673, -4.788], [-3.869, 5.804, -4.788], [-3.869, 9.673, -4.788], [-3.869, 13.542, -4.788], [-5.804, 5.804, -3.42], [-5.804, 9.673, -3.42], [1.935, 5.804, -3.42], [1.935, 9.673, -3.42], [-1.935, 5.804, -3.42], [-1.935, 9.673, -3.42], [-5.804, 7.738, -2.052], [1.935, 3.869, -2.052], [1.935, 7.738, -2.052], [-1.935, 3.869, -2.052], [-1.935, 7.738, -2.052], [-1.935, 11.608, -2.052], [0.0, 11.608, -0.684], [-3.869, 7.738, -0.684], [-3.869, 11.608, -0.684], [0.0, 0.0, -0.684], [0.0, 3.869, -0.684], [0.0, 7.738, -0.684], [-3.869, 5.804, 0.684], [-3.869, 9.673, 0.684], [-3.869, 13.542, 0.684], [0.0, 1.935, 0.684], [0.0, 5.804, 0.684], [0.0, 9.673, 0.684], [1.935, 9.673, 2.052], [-1.935, 5.804, 2.052], [-1.935, 9.673, 2.052], [-1.935, 13.542, 2.052], [-5.804, 9.673, 2.052], [1.935, 5.804, 2.052], [-1.935, 3.869, 3.42], [-1.935, 7.738, 3.42], [-1.935, 11.608, 3.42], [-5.804, 7.738, 3.42], [1.935, 3.869, 3.42], [1.935, 7.738, 3.42], [0.0, 0.0, 4.788], [0.0, 3.869, 4.788], [0.0, 7.738, 4.788], [-3.869, 3.869, 4.788], [-3.869, 7.738, 4.788], [-3.869, 11.608, 4.788], [0.002, 1.936, 6.162], [0.001, 5.801, 6.162], [-0.002, 9.677, 6.159], [-3.87, 5.801, 6.163], [-3.871, 9.676, 6.163], [-3.871, 13.54, 6.167], [-1.935, 9.689, 7.534], [-1.936, 1.948, 7.529], [-1.934, 5.795, 7.534], [-5.803, 9.684, 7.541], [1.932, 5.793, 7.543], [-1.934, 13.532, 7.541], [-1.93, 7.744, 8.896], [1.913, 7.746, 8.897], [-5.788, 7.739, 8.905], [1.932, 3.867, 8.945], [-1.938, 11.607, 8.94], [-1.928, 3.87, 8.926], [3.856, 7.743, 10.3], [-3.833, 7.753, 10.344], [-0.024, 7.765, 10.348], [0.011, 11.6, 10.362], [-3.876, 11.596, 10.385], [-0.003, 3.865, 10.384], [-3.927, 13.574, 12.011], [0.02, 1.888, 12.034], [-3.814, 5.786, 12.04], [-0.017, 5.801, 12.057], [-0.044, 9.718, 12.071], [-3.866, 9.683, 12.082], [-5.773, 7.697, 12.17], [1.874, 7.756, 12.236], [-1.928, 7.748, 12.356], [-1.97, 11.692, 12.395], [-1.893, 3.827, 12.4], [1.916, 3.864, 12.465], [-0.272, 7.894, 14.668], [-3.37, 7.788, 14.757], [-0.008, 2.826, 14.736], [-1.659, 5.388, 14.751], [-4.584, 5.201, 14.775], [1.28, 5.4, 14.772], [-3.584, 12.953, 14.77], [-1.964, 10.283, 14.798], [0.922, 10.468, 14.795], [-4.832, 10.36, 14.809], [2.625, 7.971, 14.865], [-6.207, 7.814, 14.878], [1.095, 7.018, 17.131], [-5.026, 12.111, 17.133], [-3.429, 9.527, 17.181], [-1.776, 7.014, 17.117], [-0.175, 4.435, 17.119], [-6.322, 9.551, 17.175], [-4.688, 6.956, 17.174], [-3.078, 4.43, 17.148], [-1.442, 1.873, 17.173], [-3.75, 14.689, 17.18], [-2.126, 12.096, 17.159], [-0.494, 9.572, 17.148], [-0.306, 6.097, 19.472], [1.284, 3.458, 19.497], [-4.813, 8.661, 19.574], [-3.199, 6.15, 19.498], [-1.611, 3.535, 19.472], [0.003, 0.892, 19.521], [-6.15, 6.098, 19.482], [-0.634, 11.289, 19.49], [0.944, 8.682, 19.466], [2.562, 6.037, 19.468], [-3.577, 11.253, 19.535], [-1.951, 8.697, 19.512]]}}, {"contact_face": "(110)", "contact_strains_percent": [-0.5, -6.2], "area_angstrom2": 89.8, "formula": "Al55Au66P48", "electron_barrier_eV": 0.99, "hole_barrier_eV": 1.27, "interface_energy_J_per_m2": 0.39, "k_mesh": [4, 2, 1], "largest_force_eV_per_angstrom": 0.029, "relaxation_settled": true, "thickest_mixed_layer_angstrom": 2.3, "contact_atoms": 66, "contact_atoms_over_3.6_angstrom_from_the_semiconductors": 35, "structure_from_the_learned_potential": {"lattice_angstrom": [[7.738, 0.0, 0.0], [0.0, 11.608, 0.0], [1.018, -3.01, 36.974]], "species": ["Au", "Au", "Au", "Au", "Au", "Au", "Au", "Au", "Al", "Au", "Au", "Au", "Au", "Au", "Au", "Au", "Au", "Au", "Au", "Au", "Au", "Au", "Au", "Al", "Al", "Al", "Al", "Al", "Al", "P", "P", "P", "P", "P", "P", "Al", "Al", "Al", "Al", "Al", "Al", "P", "P", "P", "P", "P", "P", "Al", "Al", "Al", "Al", "Al", "Al", "P", "P", "P", "P", "P", "P", "Al", "Al", "Al", "Al", "Al", "Al", "P", "P", "P", "P", "P", "P", "Al", "Al", "Al", "Al", "Al", "Al", "P", "P", "P", "P", "P", "P", "Al", "Al", "Al", "Al", "Al", "Al", "P", "P", "P", "P", "P", "P", "Al", "Al", "Al", "Al", "Al", "Al", "P", "P", "P", "P", "P", "P", "Al", "Al", "Al", "Al", "Al", "Al", "P", "P", "P", "P", "P", "P", "Al", "Al", "Al", "Al", "Al", "Al", "Au", "Au", "Au", "Au", "Au", "Au", "Au", "Au", "Au", "Au", "Au", "Au", "Au", "Au", "Au", "Au", "Au", "Au", "Au", "Au", "Au", "Au", "Au", "Au", "Au", "Au", "Au", "Au", "Au", "Au", "Au", "Au", "Au", "Au", "Au", "Au", "Au", "Au", "Au", "Au", "Au", "Au", "Au", "Au"], "cartesian_positions_angstrom": [[1.899, 3.02, -16.272], [1.914, 0.091, -16.272], [1.9, 8.78, -16.267], [5.786, 0.098, -16.255], [5.818, 3.037, -16.241], [5.769, 8.79, -16.257], [1.885, 5.909, -16.211], [5.8, 5.93, -16.198], [-0.009, 7.377, -14.947], [-0.002, 1.611, -14.704], [7.709, 10.159, -14.707], [3.847, 1.566, -14.691], [3.849, 10.165, -14.639], [3.873, 4.487, -14.652], [3.858, 7.265, -14.588], [7.661, 4.811, -14.468], [5.965, 8.421, -13.22], [5.806, 0.066, -13.221], [1.9, 0.058, -13.212], [5.821, 3.137, -13.186], [1.891, 3.09, -13.169], [1.765, 8.602, -13.183], [1.985, 5.88, -12.846], [3.915, 7.728, -11.855], [3.893, 3.815, -11.749], [7.698, 3.866, -11.726], [3.865, 11.595, -11.653], [7.713, 0.018, -11.619], [7.709, 7.8, -11.606], [3.899, 5.798, -10.385], [3.864, 9.623, -10.32], [7.722, 5.802, -10.317], [3.859, 1.923, -10.26], [0.003, 1.96, -10.245], [0.006, 9.712, -10.199], [1.96, 5.804, -8.957], [5.792, 5.804, -8.919], [5.797, 1.937, -8.889], [5.773, 9.673, -8.892], [1.966, 9.677, -8.884], [1.936, 1.936, -8.878], [1.944, 7.722, -7.549], [5.796, 7.73, -7.538], [5.797, 3.88, -7.535], [1.942, 3.891, -7.544], [5.792, -0.001, -7.524], [1.944, 11.608, -7.515], [3.87, 0.003, -6.147], [3.868, 3.874, -6.157], [3.867, 7.734, -6.158], [-0.002, -0.002, -6.16], [0.002, 3.875, -6.166], [0.003, 7.735, -6.168], [3.869, 1.935, -4.788], [3.869, 5.804, -4.788], [3.869, 9.673, -4.788], [0.0, 1.935, -4.788], [0.0, 5.804, -4.788], [0.0, 9.673, -4.788], [5.804, 9.673, -3.42], [5.804, 1.935, -3.42], [5.804, 5.804, -3.42], [1.935, 9.673, -3.42], [1.935, 1.935, -3.42], [1.935, 5.804, -3.42], [5.804, 11.608, -2.052], [5.804, 3.869, -2.052], [5.804, 7.738, -2.052], [1.935, 11.608, -2.052], [1.935, 3.869, -2.052], [1.935, 7.738, -2.052], [0.0, 7.738, -0.684], [0.0, 0.0, -0.684], [0.0, 3.869, -0.684], [3.869, 7.738, -0.684], [3.869, 0.0, -0.684], [3.869, 3.869, -0.684], [0.0, 9.673, 0.684], [0.0, 1.935, 0.684], [0.0, 5.804, 0.684], [3.869, 9.673, 0.684], [3.869, 1.935, 0.684], [3.869, 5.804, 0.684], [1.935, 5.804, 2.052], [1.935, 9.673, 2.052], [1.935, 1.935, 2.052], [5.804, 5.804, 2.052], [5.804, 9.673, 2.052], [5.804, 1.935, 2.052], [1.935, 7.738, 3.42], [1.935, 11.608, 3.42], [1.935, 3.869, 3.42], [5.804, 7.738, 3.42], [5.804, 11.608, 3.42], [5.804, 3.869, 3.42], [3.869, 3.869, 4.788], [3.869, 7.738, 4.788], [3.869, 0.0, 4.788], [7.738, 3.869, 4.788], [7.738, 7.738, 4.788], [7.738, 0.0, 4.788], [3.879, 5.801, 6.178], [3.866, 9.668, 6.15], [3.862, 1.936, 6.158], [7.749, 5.806, 6.178], [7.732, 9.671, 6.158], [7.735, 1.938, 6.15], [5.805, 1.93, 7.514], [1.924, 1.935, 7.52], [1.936, 9.676, 7.515], [5.794, 9.671, 7.521], [5.816, 5.777, 7.556], [1.947, 5.832, 7.557], [5.783, 0.009, 8.886], [1.913, 11.596, 8.886], [1.946, 3.874, 8.908], [5.816, 7.732, 8.909], [5.848, 3.824, 8.952], [1.978, 7.783, 8.957], [3.849, 0.107, 10.296], [7.718, 11.502, 10.299], [3.894, 3.868, 10.316], [0.024, 7.743, 10.322], [0.069, 3.738, 10.387], [3.94, 7.871, 10.39], [6.893, 5.75, 11.652], [3.038, 5.852, 11.658], [2.79, 2.02, 11.696], [6.663, 9.59, 11.7], [3.906, 9.886, 11.956], [0.034, 1.725, 11.955], [1.271, 10.62, 12.485], [5.138, 0.987, 12.486], [4.908, 4.03, 12.708], [1.033, 7.544, 12.721], [1.096, 4.184, 12.882], [4.968, 7.425, 12.883], [6.912, 11.562, 14.265], [3.042, 0.044, 14.266], [2.895, 8.754, 14.382], [6.772, 2.849, 14.388], [2.964, 2.882, 14.46], [6.838, 8.723, 14.46], [6.748, 5.77, 14.483], [2.876, 5.825, 14.485], [4.828, 7.267, 15.988], [0.981, 7.261, 16.016], [4.88, 10.165, 15.917], [1.025, 10.2, 15.92], [4.894, 1.407, 15.922], [1.012, 1.44, 15.922], [4.852, 4.336, 16.016], [0.957, 4.33, 16.007], [2.929, 8.735, 17.548], [6.794, 8.73, 17.544], [2.952, 11.609, 17.527], [6.811, 11.608, 17.529], [2.938, 2.872, 17.554], [6.786, 2.868, 17.563], [2.924, 5.795, 17.577], [6.772, 5.798, 17.582], [0.994, 10.168, 19.128], [4.882, 10.159, 19.131], [1.002, 1.436, 19.129], [4.873, 1.438, 19.165], [0.987, 4.338, 19.123], [4.857, 4.323, 19.167], [0.983, 7.279, 19.104], [4.857, 7.26, 19.132]]}, "structure_relaxed_in_r2scan": {"lattice_angstrom": [[7.738, 0.0, 0.0], [0.0, 11.608, 0.0], [1.255, -3.007, 36.981]], "species": ["Au", "Au", "Au", "Au", "Au", "Au", "Au", "Au", "Al", "Au", "Au", "Au", "Au", "Au", "Au", "Au", "Au", "Au", "Au", "Au", "Au", "Au", "Au", "Al", "Al", "Al", "Al", "Al", "Al", "P", "P", "P", "P", "P", "P", "Al", "Al", "Al", "Al", "Al", "Al", "P", "P", "P", "P", "P", "P", "Al", "Al", "Al", "Al", "Al", "Al", "P", "P", "P", "P", "P", "P", "Al", "Al", "Al", "Al", "Al", "Al", "P", "P", "P", "P", "P", "P", "Al", "Al", "Al", "Al", "Al", "Al", "P", "P", "P", "P", "P", "P", "Al", "Al", "Al", "Al", "Al", "Al", "P", "P", "P", "P", "P", "P", "Al", "Al", "Al", "Al", "Al", "Al", "P", "P", "P", "P", "P", "P", "Al", "Al", "Al", "Al", "Al", "Al", "P", "P", "P", "P", "P", "P", "Al", "Al", "Al", "Al", "Al", "Al", "Au", "Au", "Au", "Au", "Au", "Au", "Au", "Au", "Au", "Au", "Au", "Au", "Au", "Au", "Au", "Au", "Au", "Au", "Au", "Au", "Au", "Au", "Au", "Au", "Au", "Au", "Au", "Au", "Au", "Au", "Au", "Au", "Au", "Au", "Au", "Au", "Au", "Au", "Au", "Au", "Au", "Au", "Au", "Au"], "cartesian_positions_angstrom": [[1.868, 2.976, -16.279], [1.897, 0.086, -16.252], [1.906, 8.786, -16.285], [5.785, 0.09, -16.208], [5.82, 2.985, -16.24], [5.756, 8.781, -16.256], [1.862, 5.875, -16.239], [5.822, 5.872, -16.189], [-0.012, 7.403, -15.011], [-0.005, 1.597, -14.656], [7.72, 10.131, -14.656], [3.849, 1.566, -14.647], [3.851, 10.167, -14.62], [3.837, 4.46, -14.711], [3.837, 7.256, -14.668], [7.714, 4.912, -14.355], [5.952, 8.315, -13.246], [5.807, 0.054, -13.201], [1.912, 0.037, -13.196], [5.824, 3.224, -13.225], [1.886, 3.097, -13.177], [1.78, 8.522, -13.199], [2.128, 5.837, -12.725], [3.939, 7.74, -11.807], [3.917, 3.817, -11.744], [7.686, 3.859, -11.71], [3.866, 11.599, -11.647], [7.722, 0.02, -11.622], [7.701, 7.793, -11.602], [3.914, 5.796, -10.367], [3.866, 9.63, -10.311], [7.73, 5.8, -10.314], [3.863, 1.935, -10.271], [0.005, 1.962, -10.252], [0.005, 9.704, -10.214], [1.965, 5.802, -8.954], [5.811, 5.803, -8.902], [5.799, 1.939, -8.9], [5.782, 9.67, -8.897], [1.958, 9.672, -8.894], [1.939, 1.938, -8.894], [1.944, 7.721, -7.548], [5.801, 7.734, -7.531], [5.803, 3.873, -7.53], [1.943, 3.887, -7.545], [5.795, 0.001, -7.529], [1.943, 11.608, -7.524], [3.87, 0.002, -6.154], [3.868, 3.873, -6.16], [3.868, 7.734, -6.159], [-0.0, -0.002, -6.164], [0.008, 3.874, -6.165], [0.008, 7.735, -6.166], [3.869, 1.935, -4.788], [3.869, 5.804, -4.788], [3.869, 9.673, -4.788], [0.0, 1.935, -4.788], [0.0, 5.804, -4.788], [0.0, 9.673, -4.788], [5.804, 9.673, -3.42], [5.804, 1.935, -3.42], [5.804, 5.804, -3.42], [1.935, 9.673, -3.42], [1.935, 1.935, -3.42], [1.935, 5.804, -3.42], [5.804, 11.608, -2.052], [5.804, 3.869, -2.052], [5.804, 7.738, -2.052], [1.935, 11.608, -2.052], [1.935, 3.869, -2.052], [1.935, 7.738, -2.052], [0.0, 7.738, -0.684], [0.0, 0.0, -0.684], [0.0, 3.869, -0.684], [3.869, 7.738, -0.684], [3.869, 0.0, -0.684], [3.869, 3.869, -0.684], [0.0, 9.673, 0.684], [0.0, 1.935, 0.684], [0.0, 5.804, 0.684], [3.869, 9.673, 0.684], [3.869, 1.935, 0.684], [3.869, 5.804, 0.684], [1.935, 5.804, 2.052], [1.935, 9.673, 2.052], [1.935, 1.935, 2.052], [5.804, 5.804, 2.052], [5.804, 9.673, 2.052], [5.804, 1.935, 2.052], [1.935, 7.738, 3.42], [1.935, 11.608, 3.42], [1.935, 3.869, 3.42], [5.804, 7.738, 3.42], [5.804, 11.608, 3.42], [5.804, 3.869, 3.42], [3.869, 3.869, 4.788], [3.869, 7.738, 4.788], [3.869, 0.0, 4.788], [7.738, 3.869, 4.788], [7.738, 7.738, 4.788], [7.738, 0.0, 4.788], [3.837, 5.804, 6.164], [3.812, 9.673, 6.152], [3.814, 1.936, 6.154], [7.706, 5.804, 6.164], [7.68, 9.674, 6.154], [7.685, 1.937, 6.155], [5.738, 1.939, 7.52], [1.87, 1.944, 7.527], [1.867, 9.678, 7.518], [5.734, 9.673, 7.523], [5.764, 5.803, 7.539], [1.896, 5.806, 7.539], [5.626, 0.005, 8.881], [1.759, 11.611, 8.882], [1.889, 3.868, 8.915], [5.745, 7.747, 8.904], [5.756, 3.861, 8.908], [1.877, 7.753, 8.899], [3.665, 0.009, 10.288], [7.534, 11.622, 10.285], [3.833, 3.86, 10.31], [-0.052, 7.776, 10.295], [-0.041, 3.857, 10.306], [3.815, 7.771, 10.297], [7.183, 5.817, 11.797], [3.319, 5.818, 11.808], [3.353, 1.984, 11.918], [7.21, 9.66, 11.904], [3.367, 9.658, 11.911], [-0.492, 1.982, 11.915], [1.419, 11.615, 12.386], [5.288, 0.037, 12.394], [5.238, 3.986, 12.742], [1.365, 7.678, 12.67], [1.361, 3.998, 12.753], [5.237, 7.665, 12.702], [7.116, 11.605, 14.39], [3.244, 0.0, 14.392], [3.153, 8.672, 14.526], [7.039, 2.892, 14.549], [3.17, 2.898, 14.551], [7.043, 8.672, 14.528], [6.933, 5.771, 14.55], [3.038, 5.772, 14.55], [5.04, 7.23, 16.031], [1.169, 7.223, 16.067], [5.104, 10.161, 15.946], [1.232, 10.166, 15.962], [5.105, 1.419, 15.983], [1.232, 1.424, 15.986], [5.045, 4.347, 16.08], [1.172, 4.336, 16.106], [3.144, 8.718, 17.571], [6.991, 8.718, 17.56], [3.168, 11.585, 17.567], [7.017, 11.598, 17.567], [3.149, 2.853, 17.597], [6.992, 2.864, 17.617], [3.135, 5.799, 17.646], [6.971, 5.791, 17.648], [1.206, 10.136, 19.126], [5.096, 10.135, 19.153], [1.219, 1.405, 19.143], [5.095, 1.406, 19.192], [1.206, 4.325, 19.154], [5.078, 4.298, 19.186], [1.189, 7.288, 19.134], [5.08, 7.28, 19.162]]}}, {"contact_face": "(100)", "contact_strains_percent": [-1.1, -1.1], "area_angstrom2": 74.9, "formula": "Al46Au63P40", "electron_barrier_eV": 0.97, "hole_barrier_eV": 1.28, "interface_energy_J_per_m2": 0.54, "rough_electron_barriers_at_the_semiconductors_upper_and_lower_faces_from_the_field_in_its_middle_eV": [0.89, 1.06], "k_mesh": [4, 4, 1], "largest_force_eV_per_angstrom": 0.049, "relaxation_settled": true, "thickest_mixed_layer_angstrom": 2.0, "contact_atoms": 63, "contact_atoms_over_3.6_angstrom_from_the_semiconductors": 41, "structure_from_the_learned_potential": {"lattice_angstrom": [[3.869, 7.738, 0.0], [-7.738, 3.869, 0.0], [-0.014, 0.628, 39.001]], "species": ["Au", "Au", "Au", "Au", "Au", "Au", "Au", "Au", "Au", "Au", "Au", "Au", "Au", "Au", "Au", "Au", "Au", "Au", "Al", "Al", "Al", "Al", "Al", "P", "P", "P", "P", "P", "Al", "Al", "Al", "Al", "Al", "P", "P", "P", "P", "P", "Al", "Al", "Al", "Al", "Al", "P", "P", "P", "P", "P", "Al", "Al", "Al", "Al", "Al", "P", "P", "P", "P", "P", "Al", "Al", "Al", "Al", "Al", "P", "P", "P", "P", "P", "Al", "Al", "Al", "Al", "Al", "P", "P", "P", "P", "P", "Al", "Al", "Al", "Al", "Al", "P", "P", "P", "P", "P", "Al", "Al", "Al", "Al", "Al", "P", "P", "P", "P", "P", "Al", "Al", "Al", "Al", "Al", "Au", "Au", "Au", "Au", "Au", "Au", "Au", "Au", "Au", "Al", "Au", "Au", "Au", "Au", "Au", "Au", "Au", "Au", "Au", "Au", "Au", "Au", "Au", "Au", "Au", "Au", "Au", "Au", "Au", "Au", "Au", "Au", "Au", "Au", "Au", "Au", "Au", "Au", "Au", "Au", "Au", "Au", "Au", "Au", "Au", "Au"], "cartesian_positions_angstrom": [[-1.374, 0.809, -15.979], [-2.513, 10.8, -15.976], [-1.098, 7.173, -15.94], [-2.774, 4.439, -15.936], [-0.094, 3.464, -15.854], [-3.781, 8.141, -15.859], [1.497, 5.87, -15.874], [-5.369, 5.736, -15.868], [-0.003, 9.671, -14.843], [0.189, 1.692, -13.763], [-4.063, 9.899, -13.755], [-3.716, 5.796, -13.598], [-0.16, 5.794, -13.611], [-5.807, 7.73, -13.459], [-1.932, 8.022, -13.373], [-1.945, 3.568, -13.37], [1.704, 7.954, -13.326], [-5.582, 3.635, -13.321], [-0.006, 3.832, -11.74], [-3.869, 7.775, -11.74], [-3.871, 11.608, -11.739], [-0.107, 7.717, -11.642], [-3.77, 3.886, -11.638], [-0.014, 5.763, -10.269], [-3.853, 5.841, -10.269], [-3.883, 9.688, -10.286], [0.015, 1.92, -10.285], [0.002, 9.67, -10.269], [1.93, 5.805, -8.9], [-5.797, 5.806, -8.9], [-1.946, 9.683, -8.901], [-1.934, 5.807, -8.878], [-1.921, 1.925, -8.9], [1.932, 3.871, -7.531], [-1.938, 3.862, -7.53], [-1.931, 7.749, -7.526], [-5.802, 3.873, -7.53], [1.936, 7.735, -7.528], [0.002, 7.741, -6.155], [-3.869, 3.867, -6.156], [-3.87, 7.739, -6.158], [0.002, 0.0, -6.156], [-0.001, 3.869, -6.157], [0.0, 9.673, -4.788], [-3.869, 5.804, -4.788], [-3.869, 9.673, -4.788], [0.0, 1.935, -4.788], [0.0, 5.804, -4.788], [1.935, 5.804, -3.42], [-1.935, 1.935, -3.42], [-1.935, 5.804, -3.42], [-1.935, 9.673, -3.42], [-5.804, 5.804, -3.42], [1.935, 7.738, -2.052], [-1.935, 3.869, -2.052], [-1.935, 7.738, -2.052], [-5.804, 3.869, -2.052], [1.935, 3.869, -2.052], [-3.869, 7.738, -0.684], [0.0, 0.0, -0.684], [0.0, 3.869, -0.684], [0.0, 7.738, -0.684], [-3.869, 3.869, -0.684], [-3.869, 9.673, 0.684], [0.0, 1.935, 0.684], [0.0, 5.804, 0.684], [-3.869, 1.935, 0.684], [-3.869, 5.804, 0.684], [-1.935, 5.804, 2.052], [-1.935, 9.673, 2.052], [-5.804, 5.804, 2.052], [1.935, 5.804, 2.052], [-1.935, 1.935, 2.052], [-1.935, 7.738, 3.42], [-5.804, 3.869, 3.42], [1.935, 3.869, 3.42], [1.935, 7.738, 3.42], [-1.935, 3.869, 3.42], [0.0, 3.869, 4.788], [0.0, 7.738, 4.788], [-3.869, 3.869, 4.788], [-3.869, 7.738, 4.788], [0.0, 0.0, 4.788], [-0.011, 5.797, 6.178], [-3.843, 1.939, 6.15], [-3.868, 5.804, 6.167], [-3.892, 9.668, 6.156], [0.009, 1.94, 6.173], [-1.926, 9.663, 7.466], [-5.791, 5.841, 7.542], [1.925, 5.818, 7.546], [-1.951, 5.76, 7.552], [-1.922, 1.946, 7.548], [-5.805, 3.85, 8.844], [-1.934, 7.742, 8.841], [1.92, 7.747, 8.932], [-1.911, 3.845, 8.98], [1.906, 3.901, 8.989], [-3.784, 8.066, 10.289], [0.032, 0.047, 10.296], [-3.899, 3.679, 10.311], [-0.073, 7.731, 10.317], [-0.022, 3.864, 10.538], [-5.103, 5.891, 11.035], [-3.447, 9.891, 11.979], [-0.452, 9.542, 11.996], [-0.43, 5.893, 12.062], [0.072, 1.813, 12.103], [1.819, 7.636, 12.17], [-2.09, 3.59, 12.473], [-2.984, 7.038, 12.492], [1.912, 4.42, 12.563], [-4.495, 4.499, 13.006], [-6.592, 3.806, 14.286], [-1.156, 7.77, 14.418], [-0.062, 3.826, 14.548], [-1.358, 1.273, 14.564], [-5.245, 6.372, 14.641], [1.306, 6.369, 14.63], [-3.824, 8.928, 14.647], [-2.571, 5.261, 14.704], [-3.922, 2.615, 14.691], [3.246, 7.055, 16.687], [-1.942, 9.635, 16.709], [0.652, 8.354, 16.699], [1.905, 4.463, 16.734], [-3.222, 7.072, 16.791], [-0.637, 5.807, 16.748], [0.586, 1.886, 16.707], [-4.576, 4.51, 16.79], [-1.948, 3.236, 16.744], [-3.88, 8.971, 18.852], [-1.26, 7.714, 18.872], [1.317, 6.428, 18.848], [-5.228, 6.429, 18.868], [-2.608, 5.159, 18.884], [-0.022, 3.882, 18.871], [-6.49, 3.814, 18.85], [-3.884, 2.562, 18.844], [-1.299, 1.287, 18.837], [-3.261, 7.019, 20.999], [-0.637, 5.845, 21.008], [1.919, 4.494, 21.009], [-4.603, 4.452, 20.971], [-1.998, 3.282, 20.976], [0.575, 1.932, 20.983], [-1.91, 9.582, 20.976], [0.698, 8.414, 20.963], [3.251, 7.05, 20.97]]}, "structure_relaxed_in_r2scan": {"lattice_angstrom": [[3.869, 7.738, 0.0], [-7.738, 3.869, 0.0], [-0.009, 0.619, 38.957]], "species": ["Au", "Au", "Au", "Au", "Au", "Au", "Au", "Au", "Au", "Au", "Au", "Au", "Au", "Au", "Au", "Au", "Au", "Au", "Al", "Al", "Al", "Al", "Al", "P", "P", "P", "P", "P", "Al", "Al", "Al", "Al", "Al", "P", "P", "P", "P", "P", "Al", "Al", "Al", "Al", "Al", "P", "P", "P", "P", "P", "Al", "Al", "Al", "Al", "Al", "P", "P", "P", "P", "P", "Al", "Al", "Al", "Al", "Al", "P", "P", "P", "P", "P", "Al", "Al", "Al", "Al", "Al", "P", "P", "P", "P", "P", "Al", "Al", "Al", "Al", "Al", "P", "P", "P", "P", "P", "Al", "Al", "Al", "Al", "Al", "P", "P", "P", "P", "P", "Al", "Al", "Al", "Al", "Al", "Au", "Au", "Au", "Au", "Au", "Au", "Au", "Au", "Au", "Al", "Au", "Au", "Au", "Au", "Au", "Au", "Au", "Au", "Au", "Au", "Au", "Au", "Au", "Au", "Au", "Au", "Au", "Au", "Au", "Au", "Au", "Au", "Au", "Au", "Au", "Au", "Au", "Au", "Au", "Au", "Au", "Au", "Au", "Au", "Au", "Au"], "cartesian_positions_angstrom": [[-1.395, 0.837, -15.983], [-2.487, 10.766, -15.991], [-1.055, 7.246, -15.966], [-2.808, 4.377, -15.969], [-0.104, 3.515, -15.845], [-3.772, 8.078, -15.844], [1.553, 5.879, -15.886], [-5.428, 5.721, -15.884], [0.004, 9.674, -14.814], [0.141, 1.735, -13.758], [-4.017, 9.862, -13.766], [-3.72, 5.812, -13.688], [-0.162, 5.784, -13.692], [-5.808, 7.731, -13.413], [-1.92, 7.989, -13.363], [-1.957, 3.613, -13.365], [1.731, 7.895, -13.346], [-5.605, 3.693, -13.347], [-0.013, 3.848, -11.716], [-3.866, 7.752, -11.714], [-3.882, 11.607, -11.732], [-0.088, 7.71, -11.637], [-3.78, 3.894, -11.635], [-0.015, 5.77, -10.256], [-3.858, 5.832, -10.25], [-3.88, 9.682, -10.288], [0.009, 1.922, -10.286], [-0.001, 9.671, -10.273], [1.932, 5.803, -8.902], [-5.804, 5.803, -8.9], [-1.943, 9.681, -8.908], [-1.935, 5.803, -8.874], [-1.928, 1.924, -8.906], [1.933, 3.869, -7.531], [-1.937, 3.857, -7.527], [-1.932, 7.75, -7.527], [-5.806, 3.87, -7.53], [1.936, 7.735, -7.53], [0.002, 7.74, -6.16], [-3.871, 3.867, -6.16], [-3.87, 7.739, -6.162], [-0.0, -0.0, -6.16], [-0.001, 3.869, -6.161], [0.0, 9.673, -4.788], [-3.869, 5.804, -4.788], [-3.869, 9.673, -4.788], [0.0, 1.935, -4.788], [0.0, 5.804, -4.788], [1.935, 5.804, -3.42], [-1.935, 1.935, -3.42], [-1.935, 5.804, -3.42], [-1.935, 9.673, -3.42], [-5.804, 5.804, -3.42], [1.935, 7.738, -2.052], [-1.935, 3.869, -2.052], [-1.935, 7.738, -2.052], [-5.804, 3.869, -2.052], [1.935, 3.869, -2.052], [-3.869, 7.738, -0.684], [0.0, 0.0, -0.684], [0.0, 3.869, -0.684], [0.0, 7.738, -0.684], [-3.869, 3.869, -0.684], [-3.869, 9.673, 0.684], [0.0, 1.935, 0.684], [0.0, 5.804, 0.684], [-3.869, 1.935, 0.684], [-3.869, 5.804, 0.684], [-1.935, 5.804, 2.052], [-1.935, 9.673, 2.052], [-5.804, 5.804, 2.052], [1.935, 5.804, 2.052], [-1.935, 1.935, 2.052], [-1.935, 7.738, 3.42], [-5.804, 3.869, 3.42], [1.935, 3.869, 3.42], [1.935, 7.738, 3.42], [-1.935, 3.869, 3.42], [0.0, 3.869, 4.788], [0.0, 7.738, 4.788], [-3.869, 3.869, 4.788], [-3.869, 7.738, 4.788], [0.0, 0.0, 4.788], [-0.015, 5.793, 6.178], [-3.846, 1.937, 6.14], [-3.87, 5.806, 6.165], [-3.896, 9.662, 6.15], [0.004, 1.943, 6.168], [-1.932, 9.647, 7.454], [-5.797, 5.833, 7.538], [1.922, 5.806, 7.546], [-1.956, 5.763, 7.558], [-1.932, 1.943, 7.539], [-5.82, 3.838, 8.811], [-1.925, 7.742, 8.851], [1.908, 7.743, 8.896], [-1.937, 3.839, 8.972], [1.908, 3.884, 9.007], [-3.766, 8.086, 10.285], [0.013, 0.01, 10.237], [-3.935, 3.696, 10.286], [-0.046, 7.738, 10.303], [-0.048, 3.88, 10.487], [-5.09, 5.903, 11.07], [-3.512, 9.904, 11.971], [-0.367, 9.588, 11.987], [-0.406, 5.875, 12.032], [0.053, 1.806, 12.037], [1.776, 7.666, 12.273], [-2.036, 3.59, 12.567], [-3.01, 7.08, 12.546], [1.916, 4.395, 12.68], [-4.465, 4.515, 13.033], [-6.596, 3.81, 14.237], [-1.106, 7.763, 14.401], [-0.04, 3.824, 14.621], [-1.317, 1.293, 14.602], [-5.23, 6.357, 14.698], [1.313, 6.357, 14.697], [-3.793, 8.953, 14.679], [-2.555, 5.294, 14.744], [-3.933, 2.619, 14.711], [3.262, 7.064, 16.697], [-1.934, 9.633, 16.732], [0.655, 8.367, 16.709], [1.922, 4.464, 16.766], [-3.22, 7.094, 16.811], [-0.628, 5.804, 16.769], [0.594, 1.889, 16.735], [-4.563, 4.5, 16.805], [-1.946, 3.237, 16.763], [-3.88, 8.97, 18.862], [-1.243, 7.702, 18.84], [1.333, 6.423, 18.838], [-5.228, 6.427, 18.862], [-2.601, 5.163, 18.857], [-0.011, 3.884, 18.871], [-6.493, 3.813, 18.824], [-3.884, 2.561, 18.842], [-1.298, 1.287, 18.814], [-3.248, 7.003, 20.955], [-0.635, 5.86, 20.984], [1.923, 4.486, 21.0], [-4.613, 4.452, 20.902], [-1.972, 3.285, 20.918], [0.56, 1.92, 20.95], [-1.921, 9.563, 20.917], [0.72, 8.397, 20.898], [3.27, 7.047, 20.939]]}}, {"contact_face": "(110)", "contact_strains_percent": [4.9, -1.1], "area_angstrom2": 74.9, "formula": "Al47Au49P40", "electron_barrier_eV": 1.01, "hole_barrier_eV": 1.25, "interface_energy_J_per_m2": 0.59, "k_mesh": [4, 4, 1], "largest_force_eV_per_angstrom": 0.076, "relaxation_settled": true, "thickest_mixed_layer_angstrom": 1.9, "contact_atoms": 49, "contact_atoms_over_3.6_angstrom_from_the_semiconductors": 24, "structure_from_the_learned_potential": {"lattice_angstrom": [[3.869, 7.738, 0.0], [-7.738, 3.869, 0.0], [-1.777, 3.952, 36.19]], "species": ["Au", "Au", "Au", "Au", "Au", "Au", "Au", "Au", "Au", "Au", "Al", "Au", "Au", "Au", "Au", "Au", "Al", "Al", "Al", "Al", "Al", "P", "P", "P", "P", "P", "Al", "Al", "Al", "Al", "Al", "P", "P", "P", "P", "P", "Al", "Al", "Al", "Al", "Al", "P", "P", "P", "P", "P", "Al", "Al", "Al", "Al", "Al", "P", "P", "P", "P", "P", "Al", "Al", "Al", "Al", "Al", "P", "P", "P", "P", "P", "Al", "Al", "Al", "Al", "Al", "P", "P", "P", "P", "P", "Al", "Al", "Al", "Al", "Al", "P", "P", "P", "P", "P", "Al", "Al", "Al", "Al", "Al", "P", "P", "P", "P", "P", "Al", "Al", "Al", "Al", "Al", "Au", "Au", "Au", "Au", "Au", "Au", "Au", "Au", "Au", "Au", "Al", "Au", "Au", "Au", "Au", "Au", "Au", "Au", "Au", "Au", "Au", "Au", "Au", "Au", "Au", "Au", "Au", "Au", "Au", "Au", "Au", "Au", "Au", "Au", "Au"], "cartesian_positions_angstrom": [[1.557, 6.369, -16.103], [-2.916, 3.709, -16.044], [-1.1, 7.498, -15.931], [-5.622, 4.973, -15.937], [-0.418, 2.398, -15.673], [-3.804, 8.598, -15.472], [-0.238, 5.064, -14.4], [-7.725, 3.573, -14.568], [-3.492, 5.897, -14.37], [-4.198, 1.953, -14.387], [2.084, 5.858, -13.721], [2.041, 3.452, -13.199], [-2.091, 3.417, -13.292], [-1.953, 7.836, -13.27], [1.72, 8.253, -13.03], [-5.515, 4.314, -13.188], [-3.758, 7.648, -11.619], [0.125, 0.026, -11.822], [-0.098, 3.908, -11.829], [-3.785, 3.834, -11.537], [-0.213, 7.794, -11.55], [-3.866, 9.693, -10.368], [-3.828, 5.776, -10.185], [-0.026, 5.778, -10.315], [0.001, 1.956, -10.375], [-0.028, 9.678, -10.146], [1.937, 5.812, -8.964], [-1.894, 5.789, -8.844], [-2.0, 9.695, -8.864], [-5.836, 5.813, -8.92], [-1.889, 1.924, -8.898], [-1.94, 7.747, -7.516], [-5.801, 7.757, -7.562], [-5.833, 3.898, -7.52], [-1.914, 3.848, -7.51], [1.944, 7.722, -7.548], [0.007, 7.742, -6.162], [-3.873, 3.868, -6.162], [-3.878, 7.735, -6.158], [-0.013, 0.001, -6.148], [0.019, 3.87, -6.154], [0.0, 9.673, -4.788], [-3.869, 5.804, -4.788], [-3.869, 9.673, -4.788], [0.0, 1.935, -4.788], [0.0, 5.804, -4.788], [1.935, 5.804, -3.42], [-1.935, 1.935, -3.42], [-1.935, 5.804, -3.42], [-1.935, 9.673, -3.42], [-5.804, 5.804, -3.42], [1.935, 7.738, -2.052], [-1.935, 3.869, -2.052], [-1.935, 7.738, -2.052], [-5.804, 3.869, -2.052], [1.935, 3.869, -2.052], [-3.869, 7.738, -0.684], [0.0, 0.0, -0.684], [0.0, 3.869, -0.684], [0.0, 7.738, -0.684], [-3.869, 3.869, -0.684], [-3.869, 9.673, 0.684], [0.0, 1.935, 0.684], [0.0, 5.804, 0.684], [-3.869, 1.935, 0.684], [-3.869, 5.804, 0.684], [-1.935, 5.804, 2.052], [-1.935, 9.673, 2.052], [-5.804, 5.804, 2.052], [1.935, 5.804, 2.052], [-1.935, 1.935, 2.052], [-1.935, 7.738, 3.42], [-5.804, 3.869, 3.42], [1.935, 3.869, 3.42], [1.935, 7.738, 3.42], [-1.935, 3.869, 3.42], [0.0, 3.869, 4.788], [0.0, 7.738, 4.788], [-3.869, 3.869, 4.788], [-3.869, 7.738, 4.788], [0.0, 0.0, 4.788], [0.008, 5.807, 6.16], [-3.879, 1.93, 6.159], [-3.869, 5.805, 6.162], [-3.869, 9.672, 6.167], [-0.001, 1.934, 6.165], [-1.928, 5.846, 7.515], [-1.946, 1.894, 7.516], [-1.935, 9.691, 7.538], [-5.802, 5.805, 7.531], [1.935, 5.783, 7.537], [-1.935, 3.87, 8.842], [1.94, 7.703, 8.923], [-1.946, 7.771, 8.925], [-5.803, 3.887, 8.931], [-5.798, 7.719, 8.936], [-3.807, 4.034, 10.281], [-0.061, 3.704, 10.273], [-0.003, 7.744, 10.345], [-3.864, 7.792, 10.386], [-3.874, 11.572, 10.365], [-0.686, 5.741, 11.73], [-3.21, 1.998, 11.74], [-3.557, 5.902, 12.012], [-0.331, 1.839, 11.998], [-3.892, 9.702, 12.102], [-5.502, 3.64, 12.174], [1.599, 4.135, 12.184], [1.468, 7.206, 12.705], [-1.547, 8.265, 12.645], [-1.922, 3.86, 13.315], [-5.831, 5.822, 13.544], [-6.97, 3.732, 14.511], [-4.557, 7.872, 14.441], [-4.244, 2.511, 14.508], [0.431, 5.169, 14.585], [-2.158, 6.401, 14.604], [-1.632, 1.31, 14.617], [0.043, 7.722, 15.982], [-1.896, 3.851, 16.079], [-2.508, 9.019, 15.942], [-4.505, 5.152, 15.818], [2.579, 6.42, 15.979], [0.674, 2.545, 15.929], [-2.203, 6.442, 17.489], [-4.173, 2.586, 17.324], [-4.785, 7.683, 17.321], [-6.763, 3.858, 17.392], [0.384, 5.087, 17.428], [-1.61, 1.241, 17.564], [-4.482, 5.146, 18.849], [-2.514, 8.955, 18.876], [0.624, 2.433, 19.015], [2.609, 6.399, 18.901], [-1.881, 3.851, 18.86], [0.03, 7.638, 18.952]]}, "structure_relaxed_in_r2scan": {"lattice_angstrom": [[3.869, 7.738, 0.0], [-7.738, 3.869, 0.0], [-1.752, 3.882, 36.175]], "species": ["Au", "Au", "Au", "Au", "Au", "Au", "Au", "Au", "Au", "Au", "Al", "Au", "Au", "Au", "Au", "Au", "Al", "Al", "Al", "Al", "Al", "P", "P", "P", "P", "P", "Al", "Al", "Al", "Al", "Al", "P", "P", "P", "P", "P", "Al", "Al", "Al", "Al", "Al", "P", "P", "P", "P", "P", "Al", "Al", "Al", "Al", "Al", "P", "P", "P", "P", "P", "Al", "Al", "Al", "Al", "Al", "P", "P", "P", "P", "P", "Al", "Al", "Al", "Al", "Al", "P", "P", "P", "P", "P", "Al", "Al", "Al", "Al", "Al", "P", "P", "P", "P", "P", "Al", "Al", "Al", "Al", "Al", "P", "P", "P", "P", "P", "Al", "Al", "Al", "Al", "Al", "Au", "Au", "Au", "Au", "Au", "Au", "Au", "Au", "Au", "Au", "Al", "Au", "Au", "Au", "Au", "Au", "Au", "Au", "Au", "Au", "Au", "Au", "Au", "Au", "Au", "Au", "Au", "Au", "Au", "Au", "Au", "Au", "Au", "Au", "Au"], "cartesian_positions_angstrom": [[1.587, 6.364, -16.126], [-2.966, 3.742, -16.063], [-1.068, 7.505, -15.921], [-5.657, 5.044, -15.956], [-0.45, 2.428, -15.645], [-3.792, 8.58, -15.442], [-0.183, 5.114, -14.388], [-7.706, 3.571, -14.613], [-3.563, 5.892, -14.339], [-4.116, 1.922, -14.37], [2.156, 5.833, -13.714], [2.006, 3.432, -13.18], [-2.063, 3.462, -13.308], [-1.953, 7.827, -13.267], [1.761, 8.235, -13.025], [-5.536, 4.266, -13.187], [-3.752, 7.66, -11.616], [0.137, 0.025, -11.779], [-0.117, 3.866, -11.784], [-3.77, 3.829, -11.537], [-0.2, 7.801, -11.557], [-3.871, 9.69, -10.359], [-3.837, 5.783, -10.2], [-0.019, 5.775, -10.333], [0.003, 1.94, -10.339], [-0.033, 9.677, -10.149], [1.932, 5.807, -8.969], [-1.897, 5.793, -8.867], [-1.997, 9.691, -8.867], [-5.826, 5.808, -8.916], [-1.901, 1.917, -8.898], [-1.94, 7.74, -7.519], [-5.804, 7.754, -7.56], [-5.829, 3.889, -7.517], [-1.918, 3.852, -7.52], [1.939, 7.715, -7.546], [0.005, 7.741, -6.164], [-3.871, 3.869, -6.165], [-3.88, 7.735, -6.163], [-0.015, -0.001, -6.152], [0.014, 3.872, -6.16], [0.0, 9.673, -4.788], [-3.869, 5.804, -4.788], [-3.869, 9.673, -4.788], [0.0, 1.935, -4.788], [0.0, 5.804, -4.788], [1.935, 5.804, -3.42], [-1.935, 1.935, -3.42], [-1.935, 5.804, -3.42], [-1.935, 9.673, -3.42], [-5.804, 5.804, -3.42], [1.935, 7.738, -2.052], [-1.935, 3.869, -2.052], [-1.935, 7.738, -2.052], [-5.804, 3.869, -2.052], [1.935, 3.869, -2.052], [-3.869, 7.738, -0.684], [0.0, 0.0, -0.684], [0.0, 3.869, -0.684], [0.0, 7.738, -0.684], [-3.869, 3.869, -0.684], [-3.869, 9.673, 0.684], [0.0, 1.935, 0.684], [0.0, 5.804, 0.684], [-3.869, 1.935, 0.684], [-3.869, 5.804, 0.684], [-1.935, 5.804, 2.052], [-1.935, 9.673, 2.052], [-5.804, 5.804, 2.052], [1.935, 5.804, 2.052], [-1.935, 1.935, 2.052], [-1.935, 7.738, 3.42], [-5.804, 3.869, 3.42], [1.935, 3.869, 3.42], [1.935, 7.738, 3.42], [-1.935, 3.869, 3.42], [0.0, 3.869, 4.788], [0.0, 7.738, 4.788], [-3.869, 3.869, 4.788], [-3.869, 7.738, 4.788], [0.0, 0.0, 4.788], [0.0, 5.805, 6.154], [-3.876, 1.933, 6.149], [-3.866, 5.804, 6.157], [-3.877, 9.673, 6.16], [-0.011, 1.936, 6.16], [-1.927, 5.83, 7.524], [-1.955, 1.905, 7.523], [-1.935, 9.687, 7.519], [-5.807, 5.81, 7.515], [1.924, 5.792, 7.531], [-1.949, 3.865, 8.86], [1.916, 7.714, 8.912], [-1.928, 7.768, 8.897], [-5.817, 3.886, 8.888], [-5.803, 7.726, 8.908], [-3.854, 4.028, 10.26], [-0.05, 3.724, 10.263], [-0.01, 7.727, 10.338], [-3.851, 7.792, 10.314], [-3.883, 11.571, 10.303], [-0.468, 5.71, 11.831], [-3.408, 2.028, 11.811], [-3.546, 5.913, 11.942], [-0.378, 1.821, 11.954], [-3.902, 9.704, 12.016], [-5.536, 3.79, 12.27], [1.643, 3.961, 12.25], [1.612, 7.36, 12.659], [-1.69, 8.122, 12.494], [-1.932, 3.866, 13.302], [-5.828, 5.836, 13.754], [-7.018, 3.659, 14.548], [-4.478, 7.992, 14.434], [-4.255, 2.529, 14.546], [0.456, 5.19, 14.611], [-2.157, 6.4, 14.611], [-1.621, 1.358, 14.693], [0.046, 7.732, 15.976], [-1.879, 3.878, 16.061], [-2.475, 9.034, 16.003], [-4.493, 5.18, 15.87], [2.557, 6.428, 16.038], [0.679, 2.533, 15.981], [-2.204, 6.44, 17.474], [-4.16, 2.598, 17.325], [-4.783, 7.686, 17.308], [-6.764, 3.851, 17.419], [0.398, 5.084, 17.432], [-1.612, 1.244, 17.619], [-4.473, 5.107, 18.886], [-2.506, 8.896, 18.894], [0.596, 2.396, 19.076], [2.632, 6.378, 18.921], [-1.876, 3.876, 18.815], [0.035, 7.609, 18.92]]}}], "notes_on_the_results": {"notes": ["in 3 of its 4 cells the two crystals have mixed, so the interface isn't abrupt: the barrier there is that of the mixed layer found, and not of the contact's own crystal and face, and the interface energy includes the heat of that reaction, as far as this thin cell and short search let it go", "the search could add or remove atoms at the chemical potentials given, as if from a reservoir, and the interface energy includes what that gained; had the two crystals been their only source, with pure elements left over, the same cells would give 0.98 J/m², or less if those elements reacted in turn"]}, "run_times": ["structure search with the learned potential PET-MAD, 7 runs (83 to 174 atoms): 476 to 1,101 s each on 16 vCPUs (AMD EPYC, Intel Xeon).", "r²SCAN relaxation in our DFT code, 4 runs (136 to 174 atoms): 93 to 693 s each on 16 vCPUs (AMD EPYC, Intel Xeon).", "r²SCAN single point in our DFT code (174 atoms): 2,146 s on 16 vCPUs (AMD EPYC).", "r²SCAN single point in our DFT code, 3 runs (136 to 169 atoms): 163 to 656 s each on 16 vCPUs (AMD EPYC, Intel Xeon)."]}